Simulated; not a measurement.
{"material": "β-Al₁.₂₅In₀.₂₅Ga₀.₅O₃/β-Al₀.₇₅Ga₁.₂₅O₃ on β-Ga₂O₃(−201)", "family": "junctions of β-Ga₂O₃'s alloys", "design": {"substrate": "beta-Ga2O3", "face": "-201", "first": "beta-Al1.25In0.25Ga0.5O3", "second": "beta-Al0.75Ga1.25O3"}, "junction": "β-Al₁.₂₅In₀.₂₅Ga₀.₅O₃/β-Al₀.₇₅Ga₁.₂₅O₃ on β-Ga₂O₃(−201)", "structure": "β-gallia", "substrate": "β-Ga₂O₃", "face": "(−201)", "method": {"program": "dft", "version": "0.2.0 for most permittivities and relaxations of superlattices", "settings": "PAW at 520 eV. Each layer is relaxed in r²SCAN as a strained bulk crystal. Its band edges are those of a dielectric-dependent hybrid, which is PBE0 with its share of exact exchange set once to the inverse of the layer's electronic permittivity in r²SCAN. r²SCAN adds the shifts from a finer k-mesh and from spin–orbit coupling. The potentials at the atoms of an r²SCAN superlattice line up the two layers, whose middles are held while the interfaces relax, and the barriers are the mean of its two interfaces'."}, "check_against_measurements": {"summary": "The barrier for electrons was compared with 10 measured junctions of β-(Al,Ga)₂O₃ on β-Ga₂O₃ (Bhuiyan et al., 2020, 2021 and 2023; Wakabayashi et al., 2018), each a valence offset from photoemission plus measured gaps, with up to 52% Al, which was rounded to eighths. Its mean error was 0.07 eV in a value and 0.12 eV in a change between two junctions, but nine of the ten come from one laboratory and are uncertain by 0.15 to 0.2 eV, and four are on (100), which isn't offered here since its calculated value depends by up to 0.2 eV on where the alloy's cell is cut. The barrier for holes, on which the type of alignment rests, failed its check, and the face's effect, alloys with In or more Al, other substrates and the gaps are unchecked.", "properties": {"barrier for electrons": {"bar": "met", "least_change_taken_as_resolved": "0.2 eV"}}, "failed": {"barrier for holes": "an error in a change of 0.133 eV, against a bar of 0.06 and 0.125 for predicting no change"}}, "warnings": "An alloy is one small ordered cell, the interfaces are undoped, and the atoms don't vibrate. Whether a layer could be grown, or would relax its strain, separate or take another structure, is untested.", "definitions": "The barrier for electrons is the second layer's conduction edge less the first's, and that for holes is the first's valence edge less the second's. Of the four methods, the last is the result, and the only one that the check against measurements speaks of. The substrate only sets the lattice in the plane. Strain is positive under tension, against a lattice that in an alloy is interpolated linearly between calculated ones.", "barriers_from_the_first_layer_into_the_second_eV": {"r²SCAN": {"electrons": -0.208, "holes": 0.094}, "HSE06": {"electrons": -0.162, "holes": 0.079}, "dielectric-dependent hybrid": {"electrons": -0.204, "holes": -0.023}, "that hybrid with spin–orbit coupling": {"electrons": -0.205, "holes": -0.022}}, "calculated_alignment": "between straddling and staggered, as one barrier is under 0.1 eV", "layers": [{"material": "β-Al₁.₂₅In₀.₂₅Ga₀.₅O₃", "is_an_ordered_model_of_an_alloy": true, "strains_along_the_cell_vectors_in_the_plane_percent": [0.58, 1.13], "principal_strains_in_the_plane_percent": [0.58, 1.13], "strain_along_the_growth_percent": -0.6, "mean_bonds_A": {"In–O": 2.133, "Al–O": 1.959, "Al–O in tetrahedra": 1.786, "Ga–O in tetrahedra": 1.841}, "electronic_permittivity_r2scan": 3.32, "share_of_exact_exchange": 0.302, "orbitals_of_the_edges_r2scan": {"valence": {"O 2p": 0.978, "Al 3p": 0.013}, "conduction": {"O 2s": 0.278, "O 2p": 0.112, "In 5s": 0.177, "In 5p": 0.006, "Al 3s": 0.158, "Al 3p": 0.015, "Ga 4s": 0.25}}, "gap_eV": {"r²SCAN": 3.594, "HSE06": 4.688, "dielectric-dependent hybrid": 5.958, "that hybrid with spin–orbit coupling": 5.958}, "structure_before_relaxing_A": {"symbols": ["O", "O", "O", "O", "O", "O", "O", "O", "O", "O", "O", "O", "In", "Al", "Al", "Al", "Al", "Ga", "Al", "Ga"], "cell": [[14.736743, 0.0, 0.0], [0.0, 3.039, 0.0], [3.374731, 0.0, 4.610527]], "positions": [[3.281773, 0.0, 1.000484], [10.650145, 1.5195, 1.000484], [13.047622, 0.0, 1.014316], [5.67925, 1.5195, 1.014316], [8.203728, 0.0, 1.22179], [15.5721, 1.5195, 1.22179], [9.907746, 0.0, 3.388737], [2.539374, 1.5195, 3.388737], [5.063853, 0.0, 3.596211], [12.432225, 1.5195, 3.596211], [14.829701, 0.0, 3.610043], [7.461329, 1.5195, 3.610043], [5.030741, 0.0, 0.027663], [12.399113, 1.5195, 0.027663], [13.080733, 0.0, 4.582864], [5.712362, 1.5195, 4.582864], [14.709708, 0.0, 1.775053], [7.341336, 1.5195, 1.775053], [3.401766, 0.0, 2.835474], [10.770138, 1.5195, 2.835474]]}, "structure_after_relaxing_A": {"symbols": ["O", "O", "O", "O", "O", "O", "O", "O", "O", "O", "O", "O", "In", "Al", "Al", "Al", "Al", "Ga", "Al", "Ga"], "cell": [[14.736743, 0.0, 0.0], [0.0, 3.039, 0.0], [3.447708, 0.0, 4.60645]], "positions": [[3.0753, 0.0, 1.084934], [10.786564, 1.5195, 0.924691], [13.107304, 0.0, 0.940827], [5.779257, 1.5195, 1.164332], [8.39923, 0.0, 1.19437], [15.461669, 1.5195, 1.250026], [10.146071, 0.0, 3.333217], [2.551399, 1.5195, 3.383127], [4.890428, 0.0, 3.708285], [12.624684, 1.5195, 3.63986], [14.911138, 0.0, 3.560361], [7.292937, 1.5195, 3.579047], [4.986495, 0.0, 0.007771], [12.436574, 1.5195, -0.031652], [13.289766, 0.0, 4.57305], [5.584055, 1.5195, 4.620743], [14.695327, 0.0, 1.755765], [7.491988, 1.5195, 1.723781], [3.319764, 0.0, 2.875812], [11.014566, 1.5195, 2.776159]]}}, {"material": "β-Al₀.₇₅Ga₁.₂₅O₃", "is_an_ordered_model_of_an_alloy": true, "strains_along_the_cell_vectors_in_the_plane_percent": [1.42, 1.6], "principal_strains_in_the_plane_percent": [1.42, 1.6], "strain_along_the_growth_percent": -1.12, "mean_bonds_A": {"Al–O": 1.952, "Ga–O": 2.003, "Ga–O in tetrahedra": 1.851}, "electronic_permittivity_r2scan": 3.48, "share_of_exact_exchange": 0.288, "orbitals_of_the_edges_r2scan": {"valence": {"O 2p": 0.984, "Ga 3d": 0.01}, "conduction": {"O 2s": 0.306, "O 2p": 0.051, "Al 3s": 0.138, "Ga 4s": 0.497, "Ga 4p": 0.007}}, "gap_eV": {"r²SCAN": 3.48, "HSE06": 4.606, "dielectric-dependent hybrid": 5.731, "that hybrid with spin–orbit coupling": 5.731}, "structure_before_relaxing_A": {"symbols": ["O", "O", "O", "O", "O", "O", "O", "O", "O", "O", "O", "O", "Al", "Al", "Al", "Ga", "Ga", "Ga", "Ga", "Ga"], "cell": [[14.736743, 0.0, 0.0], [0.0, 3.039, 0.0], [3.354943, 0.0, 4.591424]], "positions": [[3.277479, 0.0, 0.996339], [10.645851, 1.5195, 0.996339], [13.043268, 0.0, 1.010113], [5.674897, 1.5195, 1.010113], [8.198485, 0.0, 1.216727], [15.566856, 1.5195, 1.216727], [9.893202, 0.0, 3.374697], [2.52483, 1.5195, 3.374697], [5.048419, 0.0, 3.581311], [12.41679, 1.5195, 3.581311], [14.814208, 0.0, 3.595085], [7.445836, 1.5195, 3.595085], [5.030622, 0.0, 0.027549], [12.398994, 1.5195, 0.027549], [13.061064, 0.0, 4.563876], [5.692693, 1.5195, 4.563876], [14.70209, 0.0, 1.767698], [7.333718, 1.5195, 1.767698], [3.389597, 0.0, 2.823726], [10.757969, 1.5195, 2.823726]]}, "structure_after_relaxing_A": {"symbols": ["O", "O", "O", "O", "O", "O", "O", "O", "O", "O", "O", "O", "Al", "Al", "Al", "Ga", "Ga", "Ga", "Ga", "Ga"], "cell": [[14.736743, 0.0, 0.0], [0.0, 3.039, 0.0], [3.445136, 0.0, 4.581232]], "positions": [[3.366894, 0.0, 0.989491], [10.685802, 1.5195, 0.977762], [13.026165, -0.0, 0.95332], [5.727219, 1.5195, 0.944212], [8.285823, -0.0, 1.168453], [15.57376, 1.5195, 1.206812], [9.942238, 0.0, 3.404323], [2.515341, 1.5195, 3.410379], [5.099283, 0.0, 3.573707], [12.503908, 1.5195, 3.625281], [14.843493, 0.0, 3.618085], [7.559053, 1.5195, 3.590447], [5.052019, 0.0, 0.01432], [12.354915, 1.5195, 0.018298], [13.170861, 0.0, 4.571819], [5.798531, 1.5195, 4.563366], [14.681985, -0.0, 1.752213], [7.394393, 1.5195, 1.723624], [3.406225, 0.0, 2.856964], [10.83089, 1.5195, 2.849446]]}}], "superlattice": {"thicknesses_A": {"β-Al₀.₇₅Ga₁.₂₅O₃": 13.7, "β-Al₁.₂₅In₀.₂₅Ga₀.₅O₃": 13.8}, "atoms_held": [1, 4, 7, 10, 13, 16, 19, 22, 25, 28, 31, 34, 37, 40, 43, 46, 49, 52, 55, 58, 61, 64, 67, 70, 73, 76, 79, 82, 85, 88, 91, 94, 97, 100, 103, 106, 109, 112, 115, 118], "structure_before_relaxing_A": {"symbols": ["O", "O", "O", "O", "O", "O", "O", "O", "O", "O", "O", "O", "O", "O", "O", "O", "O", "O", "O", "O", "O", "O", "O", "O", "O", "O", "O", "O", "O", "O", "O", "O", "O", "O", "O", "O", "Al", "Al", "Al", "Al", "Al", "Al", "Al", "Al", "Al", "Ga", "Ga", "Ga", "Ga", "Ga", "Ga", "Ga", "Ga", "Ga", "Ga", "Ga", "Ga", "Ga", "Ga", "Ga", "O", "O", "O", "O", "O", "O", "O", "O", "O", "O", "O", "O", "O", "O", "O", "O", "O", "O", "O", "O", "O", "O", "O", "O", "O", "O", "O", "O", "O", "O", "O", "O", "O", "O", "O", "O", "In", "In", "In", "Al", "Al", "Al", "Al", "Al", "Al", "Al", "Al", "Al", "Al", "Al", "Al", "Ga", "Ga", "Ga", "Al", "Al", "Al", "Ga", "Ga", "Ga"], "cell": [[14.736743, 0.0, 0.0], [0.0, 3.039, 0.0], [5.941789, 0.0, 27.563046]], "positions": [[3.366894, 0.0, 0.989491], [6.81203, 0.0, 5.570723], [10.257166, 0.0, 10.151955], [10.685802, 1.5195, 0.977762], [14.130938, 1.5195, 5.558994], [2.839331, 1.5195, 10.140226], [13.026165, 0.0, 0.95332], [1.734558, 0.0, 5.534552], [5.179694, 0.0, 10.115784], [5.727219, 1.5195, 0.944212], [9.172355, 1.5195, 5.525444], [12.617491, 1.5195, 10.106676], [8.285823, 0.0, 1.168453], [11.730959, 0.0, 5.749685], [15.176095, 0.0, 10.330917], [0.837017, 1.5195, 1.206812], [4.282153, 1.5195, 5.788044], [7.727289, 1.5195, 10.369276], [9.942238, 0.0, 3.404323], [13.387374, 0.0, 7.985555], [16.83251, 0.0, 12.566787], [2.515341, 1.5195, 3.410379], [5.960477, 1.5195, 7.991611], [9.405613, 1.5195, 12.572843], [5.099283, 0.0, 3.573707], [8.544419, 0.0, 8.154939], [11.989555, 0.0, 12.736171], [12.503908, 1.5195, 3.625281], [15.949044, 1.5195, 8.206513], [4.657437, 1.5195, 12.787745], [14.843493, 0.0, 3.618085], [3.551886, 0.0, 8.199317], [6.997022, 0.0, 12.780549], [7.559053, 1.5195, 3.590447], [11.004189, 1.5195, 8.171679], [14.449325, 1.5195, 12.752911], [5.052019, 0.0, 0.01432], [8.497155, 0.0, 4.595552], [11.942291, 0.0, 9.176784], [12.354915, 1.5195, 0.018298], [1.063308, 1.5195, 4.59953], [4.508444, 1.5195, 9.180762], [13.170861, 0.0, 4.571819], [16.615997, 0.0, 9.153051], [5.32439, 0.0, 13.734283], [5.798531, 1.5195, 4.563366], [9.243667, 1.5195, 9.144598], [12.688803, 1.5195, 13.72583], [14.681985, 0.0, 1.752213], [3.390378, 0.0, 6.333445], [6.835514, 0.0, 10.914677], [7.394393, 1.5195, 1.723624], [10.839529, 1.5195, 6.304856], [14.284665, 1.5195, 10.886088], [3.406225, 0.0, 2.856964], [6.851361, 0.0, 7.438196], [10.296497, 0.0, 12.019428], [10.83089, 1.5195, 2.849446], [14.276026, 1.5195, 7.430678], [2.984419, 1.5195, 12.01191], [13.410708, 0.0, 14.82863], [16.858416, 0.0, 19.43508], [5.569381, 0.0, 24.04153], [6.385229, 1.5195, 14.668387], [9.832937, 1.5195, 19.274837], [13.280645, 1.5195, 23.881287], [8.705969, 0.0, 14.684523], [12.153677, 0.0, 19.290973], [15.601385, 0.0, 23.897423], [16.114665, 1.5195, 14.908028], [4.82563, 1.5195, 19.514478], [8.273338, 1.5195, 24.120928], [3.997895, 0.0, 14.938066], [7.445603, 0.0, 19.544516], [10.893311, 0.0, 24.150966], [11.060334, 1.5195, 14.993722], [14.508042, 1.5195, 19.600172], [17.95575, 1.5195, 24.206622], [5.744736, 0.0, 17.076913], [9.192444, 0.0, 21.683363], [12.640152, 0.0, 26.289813], [12.886807, 1.5195, 17.126823], [16.334515, 1.5195, 21.733273], [19.782223, 1.5195, 26.339723], [15.225836, 0.0, 17.451981], [18.673544, 0.0, 22.058431], [7.384509, 0.0, 26.664881], [8.223349, 1.5195, 17.383556], [11.671057, 1.5195, 21.990006], [15.118765, 1.5195, 26.596456], [10.509803, 0.0, 17.304057], [13.957511, 0.0, 21.910507], [17.405219, 0.0, 26.516957], [17.628345, 1.5195, 17.322743], [6.33931, 1.5195, 21.929193], [9.787018, 1.5195, 26.535643], [15.321903, 0.0, 13.751467], [4.032868, 0.0, 18.357917], [7.480576, 0.0, 22.964367], [8.035239, 1.5195, 13.712044], [11.482947, 1.5195, 18.318494], [14.930655, 1.5195, 22.924944], [8.888431, 0.0, 18.316746], [12.336139, 0.0, 22.923196], [15.783847, 0.0, 27.529646], [15.919463, 1.5195, 18.364439], [19.367171, 1.5195, 22.970889], [2.136347, 1.5195, 0.014293], [10.293992, 0.0, 15.499461], [13.7417, 0.0, 20.105911], [17.189408, 0.0, 24.712361], [17.827396, 1.5195, 15.467477], [6.538361, 1.5195, 20.073927], [9.986069, 1.5195, 24.680377], [13.655172, 0.0, 16.619508], [17.10288, 0.0, 21.225958], [5.813845, 0.0, 25.832408], [6.613231, 1.5195, 16.519855], [10.060939, 1.5195, 21.126305], [13.508647, 1.5195, 25.732755]]}, "structure_after_relaxing_A": {"symbols": ["O", "O", "O", "O", "O", "O", "O", "O", "O", "O", "O", "O", "O", "O", "O", "O", "O", "O", "O", "O", "O", "O", "O", "O", "O", "O", "O", "O", "O", "O", "O", "O", "O", "O", "O", "O", "Al", "Al", "Al", "Al", "Al", "Al", "Al", "Al", "Al", "Ga", "Ga", "Ga", "Ga", "Ga", "Ga", "Ga", "Ga", "Ga", "Ga", "Ga", "Ga", "Ga", "Ga", "Ga", "O", "O", "O", "O", "O", "O", "O", "O", "O", "O", "O", "O", "O", "O", "O", "O", "O", "O", "O", "O", "O", "O", "O", "O", "O", "O", "O", "O", "O", "O", "O", "O", "O", "O", "O", "O", "In", "In", "In", "Al", "Al", "Al", "Al", "Al", "Al", "Al", "Al", "Al", "Al", "Al", "Al", "Ga", "Ga", "Ga", "Al", "Al", "Al", "Ga", "Ga", "Ga"], "cell": [[14.736743, 0.0, 0.0], [0.0, 3.039, 0.0], [5.941789, 0.0, 27.563046]], "positions": [[3.287347, -0.0, 0.938268], [6.81203, 0.0, 5.570723], [10.247143, 0.0, 10.139107], [10.698644, 1.5195, 0.94305], [14.130938, 1.5195, 5.558994], [2.850528, 1.5195, 10.095449], [13.048015, 0.0, 0.911638], [1.734558, 0.0, 5.534552], [5.165308, -0.0, 10.132971], [5.699281, 1.5195, 0.945286], [9.172355, 1.5195, 5.525444], [12.582271, 1.5195, 10.084964], [8.281275, 0.0, 1.146619], [11.730959, 0.0, 5.749685], [15.18057, -0.0, 10.353022], [0.884417, 1.5195, 1.187059], [4.282153, 1.5195, 5.788044], [7.714356, 1.5195, 10.351703], [9.939397, 0.0, 3.388651], [13.387374, 0.0, 7.985555], [17.064984, 0.0, 12.484096], [2.514842, 1.5195, 3.41006], [5.960477, 1.5195, 7.991611], [9.393041, 1.5195, 12.540909], [5.075956, -0.0, 3.556996], [8.544419, 0.0, 8.154939], [11.893828, -0.0, 12.814273], [12.492837, 1.5195, 3.619389], [15.949044, 1.5195, 8.206513], [4.786265, 1.5195, 12.799956], [14.8391, 0.0, 3.601101], [3.551886, 0.0, 8.199317], [7.067672, 0.0, 12.777916], [7.551302, 1.5195, 3.58021], [11.004189, 1.5195, 8.171679], [14.237759, 1.5195, 12.687394], [5.000252, -0.0, 0.024507], [8.497155, 0.0, 4.595552], [11.920182, 0.0, 9.150539], [12.372608, 1.5195, -0.032452], [1.063308, 1.5195, 4.59953], [4.507334, 1.5195, 9.149772], [13.167555, 0.0, 4.55281], [16.615997, 0.0, 9.153051], [5.427226, 0.0, 13.750444], [5.784045, 1.5195, 4.540212], [9.243667, 1.5195, 9.144598], [12.535141, 1.5195, 13.826854], [14.713629, 0.0, 1.717216], [3.390378, 0.0, 6.333445], [6.837594, -0.0, 10.921379], [7.38525, 1.5195, 1.705727], [10.839529, 1.5195, 6.304856], [14.242359, 1.5195, 10.831277], [3.380116, 0.0, 2.810025], [6.851361, 0.0, 7.438196], [10.268492, -0.0, 11.999961], [10.827439, 1.5195, 2.821173], [14.276026, 1.5195, 7.430678], [3.179407, 1.5195, 11.926226], [13.481518, 0.0, 14.878242], [16.858416, 0.0, 19.43508], [5.581317, -0.0, 24.054245], [6.366689, 1.5195, 14.707674], [9.832937, 1.5195, 19.274837], [13.267285, 1.5195, 23.927429], [8.680584, -0.0, 14.728514], [12.153677, 0.0, 19.290973], [15.612862, 0.0, 23.88368], [16.113951, 1.5195, 14.908711], [4.82563, 1.5195, 19.514478], [8.318421, 1.5195, 24.141842], [3.990697, -0.0, 14.962978], [7.445603, 0.0, 19.544516], [10.896332, 0.0, 24.122308], [11.011563, 1.5195, 15.028092], [14.508042, 1.5195, 19.600172], [17.964619, 1.5195, 24.221813], [5.749946, -0.0, 17.100141], [9.192444, 0.0, 21.683363], [12.411194, -0.0, 26.375179], [12.892031, 1.5195, 17.134073], [16.334515, 1.5195, 21.733273], [19.791915, 1.5195, 26.370338], [15.245498, -0.0, 17.472546], [18.673544, 0.0, 22.058431], [7.472157, 0.0, 26.601444], [8.237235, 1.5195, 17.387784], [11.671057, 1.5195, 21.990006], [14.991057, 1.5195, 26.588469], [10.514778, -0.0, 17.325359], [13.957511, 0.0, 21.910507], [17.334173, -0.0, 26.523219], [17.62822, 1.5195, 17.332414], [6.33931, 1.5195, 21.929193], [9.987935, 1.5195, 26.590729], [15.358421, 0.0, 13.725385], [4.032868, 0.0, 18.357917], [7.500053, -0.0, 22.991445], [8.01644, 1.5195, 13.763199], [11.482947, 1.5195, 18.318494], [14.931178, 1.5195, 22.951897], [8.89216, -0.0, 18.338319], [12.336139, 0.0, 22.923196], [15.676169, -0.0, 27.521698], [15.933415, 1.5195, 18.386965], [19.367171, 1.5195, 22.970889], [2.283891, 1.5195, -0.079239], [10.257912, -0.0, 15.54178], [13.7417, 0.0, 20.105911], [17.183574, -0.0, 24.710465], [17.817048, 1.5195, 15.482039], [6.538361, 1.5195, 20.073927], [10.038001, 1.5195, 24.722409], [13.680351, -0.0, 16.664528], [17.10288, 0.0, 21.225958], [5.839522, 0.0, 25.84914], [6.615997, 1.5195, 16.5514], [10.060939, 1.5195, 21.126305], [13.32112, 1.5195, 25.813285]]}}, "run_times": ["r²SCAN relaxation of a strained layer in the DFT code, 2 runs (20 atoms): 44 to 46 s each on 16 vCPUs (AMD EPYC, Intel Xeon).", "r²SCAN bands and permittivity of a strained layer in the DFT code, 2 runs (20 atoms): 147 to 166 s each on 16 vCPUs (AMD EPYC).", "r²SCAN, HSE06, dielectric-dependent hybrid and spin–orbit levels of a strained layer in the DFT code, 2 runs (20 atoms): 38 to 56 s each on 16 vCPUs (AMD EPYC, Intel Xeon).", "r²SCAN relaxation of the superlattice (120 atoms): 52 s on 16 vCPUs (AMD EPYC)."]}